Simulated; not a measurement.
{"material": "GaN with Sc on 50% of the cation sites, with the dopants confined to every second basal plane, stress-free", "series": ["GaN with 24 Sc on cation sites, in a cell of 48 formula units, stress-free: the dopants' arrangement changes", "GaN with n Sc on cation sites, in a cell of 48 formula units, with the dopants confined to every second basal plane, stress-free: the number n changes"], "method": "Plane-wave PAW DFT in our DFT code, with static nuclei, in a neutral periodic cell of 48 formula units, Ga24Sc24N48. Structures were searched with the learned potential PET-MAD, which also proposed the steps, and relaxed on r²SCAN+rVV10's forces at the k-point (¼, ¼, ¼). Values in r²SCAN, PBEsol and LDA are each relaxed again in that functional, on its own lattice, and HSE06's are single points on the r²SCAN+rVV10 structures. Energies, gaps and charges are taken on four k-points that include Γ, after a search for lower electronic states, which also tries spin in the main method, and in the others if the gap is narrow. A gap is between the last filled and the first empty level there, a defect's included. The smooth cutoff is centred at 570 eV, or 510 eV in HSE06. The cell's size and c/a are free, and it keeps its hexagonal or cubic shape. Coordinations are Hoppe's effective ones, with their weighted bond lengths. The layered structure is the wurtzite's own cell, relaxed with each column's mean buckling held at zero, so it needn't be a minimum. Rock salt and zinc blende have a quasi-random arrangement of their own. Two cells' levels are lined up by the mean electrostatic potential at their N atoms. There is no vibrational, surface or interface energy.", "known_errors": ["The checks against measurements give mean differences, for r²SCAN+rVV10 unless another method is named. Our marks were set beforehand. A value's is in brackets, and changes between compositions or stresses have to be within 50% of their size, with 80% going the right way.", "The lattice constant a, against AlScN and GaScN films: 0.8% off on 13 values (mark 1%); the changes are 31% off; 9 of 9 go the right way. This met our marks.", "The ratio c/a, against AlScN, AlBN, GaScN and ZnMgO films: 0.9% off on 20 values (mark 1.5%); the changes are 33% off; 12 of 12 go the right way. This met our marks.", "The HSE06 gap, against AlScN, AlBN, AlYN and ZnMgO films: 12% off on 13 values (mark 10%); the changes are 39% off; 7 of 8 go the right way. This missed our marks.", "The dopant's share past which rock salt is lower than wurtzite, against where it first appears in films: 33% off on 4 values (mark 25%). This missed our marks. It's 49% against 35 to 40% in AlScN, 37% against 58% in ZnMgO, and 19% against 30% in AlCrN.", "Other dopants weren't checked, nor the effects of vacancies or strain.", "VASP's r²SCAN+rVV10 differs by 1% on 7 energies (of 339 meV per formula unit on average).", "In undoped crystals, on 33 energies (of 350 meV per formula unit on average), the differences from the RPA are 3% for r²SCAN+rVV10, 5% for r²SCAN, 9% for PBEsol, 6% for LDA and 4% for HSE06.", "A doped cell's stress-free phases are searched twice, the second time harder. So a lower form may remain.", "Another quasi-random arrangement of the dopants changed 36 energies between phases by 5% on average, and 27 meV per formula unit at most."], "energy_over_the_wurtzite_phase_meV_per_formula_unit": {"layered hexagonal (held flat)": {"r²SCAN+rVV10": 100.8, "r²SCAN": 115.4, "PBEsol": 88.0, "LDA": 81.2, "HSE06": 106.9, "methods_agree_on_the_sign": "yes"}, "rock salt": {"r²SCAN+rVV10": 66.2, "r²SCAN": 124.8, "PBEsol": 59.1, "LDA": 32.8, "HSE06": 130.5, "methods_agree_on_the_sign": "yes"}, "zinc blende": {"r²SCAN+rVV10": 30.0, "r²SCAN": 30.4, "PBEsol": 32.2, "LDA": 30.3, "HSE06": 37.9, "methods_agree_on_the_sign": "yes"}}, "lowest_of_these": {"r²SCAN+rVV10": "wurtzite", "r²SCAN": "wurtzite", "PBEsol": "wurtzite", "LDA": "wurtzite", "HSE06": "wurtzite"}, "changes": {"from": "GaN with Sc on 50% of the cation sites, stress-free", "the wurtzite phase's own energy, in meV per formula unit": {"r²SCAN+rVV10": 68.7, "r²SCAN": 65.7, "PBEsol": 60.4, "LDA": 66.4, "HSE06": 62.2, "methods_agree_on_the_sign": "yes"}, "the layered hexagonal (held flat) phase's energy over the wurtzite phase's, in meV per formula unit": {"r²SCAN+rVV10": 22.1, "r²SCAN": 24.8, "PBEsol": 23.7, "LDA": 23.6, "HSE06": 19.0, "methods_agree_on_the_sign": "yes"}, "the rock salt phase's energy over the wurtzite phase's, in meV per formula unit": {"r²SCAN+rVV10": -68.8, "r²SCAN": -65.8, "PBEsol": -60.4, "LDA": -66.4, "HSE06": -62.1, "methods_agree_on_the_sign": "yes"}, "the zinc blende phase's energy over the wurtzite phase's, in meV per formula unit": {"r²SCAN+rVV10": -68.7, "r²SCAN": -65.7, "PBEsol": -60.4, "LDA": -66.4, "HSE06": -62.1, "methods_agree_on_the_sign": "yes"}, "the wurtzite phase's gap, in eV": {"r²SCAN+rVV10": -0.45, "r²SCAN": -0.48, "PBEsol": -0.46, "LDA": -0.4, "HSE06": -0.38, "methods_agree_on_the_sign": "yes"}, "the wurtzite phase's last filled and first empty levels, in eV": {"HSE06": [-0.37, -0.75]}}, "phases": {"wurtzite": {"search": "PET-MAD relaxed 51 starts, of which 51 kept this phase, and r²SCAN+rVV10 refined 2.", "r²SCAN+rVV10": {"a_A": 3.362, "c_A": 5.231, "c_over_a": 1.556, "mean_u": 0.3899, "least_and_most_buckling_of_a_column_A": [0.48, 0.68], "volume_per_cation_site_A3": 25.6, "by_element": {"Sc": {"coordination": 3.9, "bond_A": 2.056, "bader_charge_e": 1.88}, "Ga": {"coordination": 4.0, "bond_A": 1.992, "bader_charge_e": 1.61}, "N": {"coordination": 3.9, "bond_A": 2.022, "bader_charge_e": -1.75}}}, "r²SCAN": {"a_A": 3.366, "c_A": 5.252}, "PBEsol": {"a_A": 3.359, "c_A": 5.222}, "LDA": {"a_A": 3.329, "c_A": 5.172}, "gap_eV": {"r²SCAN+rVV10": 2.62, "r²SCAN": 2.63, "PBEsol": 2.17, "LDA": 2.34, "HSE06": 3.47}}, "layered hexagonal (held flat)": {"r²SCAN+rVV10": {"a_A": 3.54, "c_A": 4.476, "c_over_a": 1.264, "mean_u": 0.5, "least_and_most_buckling_of_a_column_A": [0.0, 0.0], "volume_per_cation_site_A3": 24.28, "by_element": {"Sc": {"coordination": 4.7, "bond_A": 2.095, "bader_charge_e": 1.91}, "Ga": {"coordination": 4.7, "bond_A": 2.095, "bader_charge_e": 1.61}, "N": {"coordination": 4.7, "bond_A": 2.095, "bader_charge_e": -1.76}}}, "r²SCAN": {"a_A": 3.546, "c_A": 4.487}, "PBEsol": {"a_A": 3.535, "c_A": 4.472}, "LDA": {"a_A": 3.504, "c_A": 4.429}, "gap_eV": {"r²SCAN+rVV10": 0.84, "r²SCAN": 0.82, "PBEsol": 0.43, "LDA": 0.61, "HSE06": 1.61}, "last_filled_and_first_empty_levels'_shifts_from_the_wurtzite_phase_eV": {"HSE06": [1.18, -0.68]}}, "rock salt": {"search": "PET-MAD relaxed 51 starts, of which 51 kept this phase, and r²SCAN+rVV10 refined 2.", "r²SCAN+rVV10": {"a_A": 4.363, "volume_per_cation_site_A3": 20.76, "by_element": {"Ga": {"coordination": 5.9, "bond_A": 2.153, "bader_charge_e": 1.68}, "Sc": {"coordination": 6.0, "bond_A": 2.204, "bader_charge_e": 1.91}, "N": {"coordination": 5.9, "bond_A": 2.177, "bader_charge_e": -1.79}}}, "r²SCAN": {"a_A": 4.372}, "PBEsol": {"a_A": 4.358}, "LDA": {"a_A": 4.319}, "gap_eV": {"r²SCAN+rVV10": 1.73, "r²SCAN": 1.75, "PBEsol": 1.29, "LDA": 1.24, "HSE06": 2.51}, "last_filled_and_first_empty_levels'_shifts_from_the_wurtzite_phase_eV": {"HSE06": [1.04, 0.09]}}, "zinc blende": {"search": "PET-MAD relaxed 51 starts, of which 51 kept this phase, and r²SCAN+rVV10 refined 2.", "r²SCAN+rVV10": {"a_A": 4.677, "volume_per_cation_site_A3": 25.58, "by_element": {"Ga": {"coordination": 4.0, "bond_A": 1.972, "bader_charge_e": 1.6}, "Sc": {"coordination": 4.0, "bond_A": 2.081, "bader_charge_e": 1.87}, "N": {"coordination": 3.9, "bond_A": 2.019, "bader_charge_e": -1.74}}}, "r²SCAN": {"a_A": 4.687}, "PBEsol": {"a_A": 4.672}, "LDA": {"a_A": 4.63}, "gap_eV": {"r²SCAN+rVV10": 3.13, "r²SCAN": 3.15, "PBEsol": 2.71, "LDA": 2.72, "HSE06": 3.92}, "last_filled_and_first_empty_levels'_shifts_from_the_wurtzite_phase_eV": {"HSE06": [0.08, 0.52]}}}, "r²SCAN+rVV10_structure_of_the_wurtzite_phase": {"cell_A": [[10.085, 0.0, 0.0], [0.0, 11.645, 0.0], [0.0, 0.0, 10.462]], "fractional_positions": {"Sc": "0.0000 0.0000 0.9970; 0.1667 0.2500 0.9970; 0.0001 0.0000 0.4970; 0.1667 0.2500 0.4970; 0.0001 0.5000 0.9970; 0.1667 0.7500 0.9970; 0.0000 0.5000 0.4970; 0.1667 0.7500 0.4970; 0.3334 0.0000 0.9970; 0.5001 0.2500 0.9970; 0.3334 0.0000 0.4970; 0.5001 0.2500 0.4970; 0.3334 0.5000 0.9970; 0.5000 0.7500 0.9970; 0.3334 0.5000 0.4970; 0.5001 0.7500 0.4970; 0.6667 0.0000 0.9970; 0.8334 0.2500 0.9970; 0.6667 0.0000 0.4970; 0.8334 0.2500 0.4970; 0.6667 0.5000 0.9970; 0.8334 0.7500 0.9970; 0.6667 0.5000 0.4970; 0.8334 0.7500 0.4970", "Ga": "0.9999 0.1666 0.2530; 0.1666 0.4167 0.2530; 0.0000 0.1667 0.7530; 0.1666 0.4167 0.7530; 0.9999 0.6666 0.2530; 0.1666 0.9167 0.2530; 0.9999 0.6667 0.7530; 0.1666 0.9167 0.7530; 0.3333 0.1667 0.2530; 0.4999 0.4167 0.2530; 0.3333 0.1667 0.7530; 0.5000 0.4167 0.7530; 0.3333 0.6667 0.2530; 0.5000 0.9167 0.2530; 0.3333 0.6667 0.7530; 0.4999 0.9167 0.7530; 0.6666 0.1667 0.2530; 0.8333 0.4167 0.2530; 0.6666 0.1667 0.7530; 0.8333 0.4167 0.7530; 0.6666 0.6667 0.2530; 0.8333 0.9167 0.2530; 0.6666 0.6667 0.7530; 0.8333 0.9167 0.7530", "N": "0.0000 0.0000 0.2015; 0.1667 0.2500 0.2015; 0.0000 0.1667 0.4384; 0.1667 0.4167 0.4384; 0.0000 0.0000 0.7015; 0.1667 0.2500 0.7015; 0.0000 0.1667 0.9384; 0.1667 0.4167 0.9384; 0.0000 0.5000 0.2015; 0.1667 0.7500 0.2015; 0.0000 0.6667 0.4384; 0.1667 0.9167 0.4384; 0.0000 0.5000 0.7015; 0.1667 0.7500 0.7015; 0.0000 0.6667 0.9384; 0.1667 0.9167 0.9384; 0.3334 0.0000 0.2015; 0.5000 0.2500 0.2015; 0.3334 0.1667 0.4384; 0.5000 0.4167 0.4384; 0.3334 0.0000 0.7015; 0.5000 0.2500 0.7015; 0.3334 0.1667 0.9384; 0.5000 0.4167 0.9384; 0.3334 0.5000 0.2015; 0.5000 0.7500 0.2015; 0.3333 0.6667 0.4384; 0.5000 0.9167 0.4384; 0.3334 0.5000 0.7015; 0.5000 0.7500 0.7015; 0.3334 0.6667 0.9384; 0.5000 0.9167 0.9384; 0.6667 0.0000 0.2015; 0.8334 0.2500 0.2015; 0.6667 0.1667 0.4384; 0.8334 0.4167 0.4384; 0.6667 0.0000 0.7015; 0.8334 0.2500 0.7015; 0.6667 0.1667 0.9384; 0.8334 0.4167 0.9384; 0.6667 0.5000 0.2015; 0.8334 0.7500 0.2015; 0.6667 0.6667 0.4384; 0.8334 0.9167 0.4384; 0.6667 0.5000 0.7015; 0.8334 0.7500 0.7015; 0.6667 0.6667 0.9384; 0.8334 0.9167 0.9384"}}, "run_times": ["one phase's search with PET-MAD, and its r²SCAN+rVV10 relaxations in our DFT code, 4 runs (96 atoms): 103 to 198 s each on 8 vCPUs (AMD EPYC).", "one phase's search with PET-MAD, and its r²SCAN+rVV10 relaxations in our DFT code, 2 runs (96 atoms): 131 to 150 s each on 4 vCPUs (AMD EPYC).", "one route's r²SCAN+rVV10 relaxations and elastic bands in our DFT code, with starts and steps from PET-MAD (96 atoms): 603 s on 8 vCPUs (AMD EPYC).", "r²SCAN+rVV10 single points in our DFT code, with a search for lower electronic states and Bader charges (96 atoms): 3,153 s on 8 vCPUs (Intel Xeon).", "the phases, bands and saddle relaxed again in r²SCAN, in our DFT code, with steps from PET-MAD (96 atoms): 1,769 s on 8 vCPUs (Intel Xeon).", "r²SCAN single points in our DFT code, with a search for lower electronic states (96 atoms): 394 s on 8 vCPUs (AMD EPYC).", "the phases, bands and saddle relaxed again in PBEsol, in our DFT code, with steps from PET-MAD (96 atoms): 845 s on 8 vCPUs (Intel Xeon).", "PBEsol single points in our DFT code, with a search for lower electronic states (96 atoms): 547 s on 8 vCPUs (Intel Xeon).", "the phases, bands and saddle relaxed again in LDA, in our DFT code, with steps from PET-MAD (96 atoms): 447 s on 8 vCPUs (Intel Xeon).", "LDA single points in our DFT code, with a search for lower electronic states (96 atoms): 634 s on 8 vCPUs (Intel Xeon).", "HSE06 single points in our DFT code, with a search for lower electronic states (96 atoms): 4,026 s on 16 vCPUs (Intel Xeon)."]}